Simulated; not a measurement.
{"title": "Ge dissolved in C49 TiSi₂", "series": ["Ge in silicides, between the sites", "Ge in silicides, on a metal's site", "Ge in silicides, on a non-metal's site", "Guests in C49 TiSi₂, between the sites", "Guests in C49 TiSi₂, on the Si site", "Guests in C49 TiSi₂, on the Ti site"], "method": "Plane-wave PAW DFT in our DFT code, in a neutral periodic cell of the ideal crystal, of fixed size, at 0 K, with no zero-point energy or spin–orbit coupling. The learned potential PET-OMat-S 1.0 proposed starting structures, and gives none of the values. r²SCAN relaxed them with quicker settings: a 2×2×2 k-mesh, a smearing of 0.2 eV, coarser grids, larger cores for a host's late metals, and plane waves that fade out around 390 eV. r²SCAN's energies are single points at those structures, on a 5×5×5 mesh (interpolated from a coarser one) with that cutoff at 390 eV and a search for lower electronic and magnetic states, and are extrapolated from a smearing of 0.1 eV to none. PBEsol, RPBE and optB86b-vdW gave single points on the coarse mesh, with spin only where r²SCAN has moments and with those structures stretched to each one's own lattice, and take r²SCAN's correction for the mesh.", "definitions": "A solution energy is that of putting one guest atom in the crystal, and is positive where that costs energy. The guest comes from diamond-cubic Ge. A removed host atom goes to a reservoir at either of two limits. Each is where the host meets that pure element (hexagonal close-packed Ti; diamond-cubic Si) or, if that comes first, where the other element's vacancies cost nothing. Each method has its own limits, which are named as in r²SCAN. These are outer bounds, which ignore antisites, the host's other compounds and any that the guest would form. A relaxation volume is by how much the defect would swell the crystal at a fixed shape (which the bulk modulus also assumes), from the cell's pressure. The strain energy is roughly what that swelling would take off the solution energy, and hasn't been taken off. A route's highest saddle includes the making of any vacancy, and so is its activation energy in equilibrium, along its easiest direction. Routes and sites that aren't listed aren't compared, and may be lower.", "known_errors": "These solution energies haven't been checked against measurements. Interstitials' barriers in compounds haven't been checked against measurements. In compounds, activation energies were on average 51% off the measured ones, and 9 of 10 were too high. That misses our mark for the values. In tests, a final mesh 1.6 times as dense moved 9 solution energies by 0.03 eV on average (0.9% of their size, and 0.06 eV at most). Cells of twice the size moved 15 solution energies by 0.05 eV on average (1.4% of their size, and 0.19 eV at most). VASP in our DFT code's place moved 9 solution energies by 0.01 eV on average (0.3% of their size, and 0.03 eV at most).", "host": {"name": "C49 TiSi₂", "structure": "ZrSi₂ type (C49)", "space_group": "Cmcm (63)", "r²SCAN lattice constants, Å": [3.527, 13.514, 3.565], "r²SCAN bulk modulus, GPa": 139, "supercell": "120 sites, at least 13.2 Å from their images", "formation energy, eV per atom": {"r²SCAN": -0.55, "PBEsol": -0.67, "RPBE": -0.52, "optB86b-vdW": -0.57}, "r²SCAN mean Bader charges, e": {"Ti": 1.25, "Si": -0.62}, "r²SCAN chemical potentials, in eV from the pure elements'": {"Ti-rich (where Si vacancies cost nothing)": {"Ti": -0.25, "Si": -0.71}, "Si-rich": {"Ti": -1.66, "Si": 0.0}}}, "sites": {"on the Ti site": {"solution energy, eV": {"against pure Ti": {"r²SCAN": 5.32, "PBEsol": 4.85, "RPBE": 4.57, "optB86b-vdW": 4.72}, "Ti-rich (where Si vacancies cost nothing)": {"r²SCAN": 5.08, "PBEsol": 4.85, "RPBE": 4.38, "optB86b-vdW": 4.72}, "Si-rich": {"r²SCAN": 3.66, "PBEsol": 2.83, "RPBE": 3.0, "optB86b-vdW": 3.03}}, "agreement": "r²SCAN, PBEsol, RPBE and optB86b-vdW put its value against pure Ti from 4.57 to 5.32 eV, a spread of 14% of r²SCAN's value.", "in r²SCAN": {"guest's nearest atoms' distances, Å": {"Si": [2.54, 2.55, 2.56, 2.56, 2.64, 2.66, 2.66, 2.67, 3.08, 3.09]}, "guest's Bader charge, e": 0.04, "guest's Bader volume, Å³": 14.7, "guest's moment, μB": 0.0, "relaxation volume, Å³": 10.2, "those distances in the perfect crystal, Å": {"Si": [2.58, 2.58, 2.58, 2.58, 2.66, 2.66, 2.66, 2.66, 2.81, 2.81], "Ti": [3.31, 3.31]}, "guest's distance from the site, Å": 0.31, "largest move of a host atom, Å": 0.12, "strain energy of the fixed cell, eV": 0.03, "atoms around the guest (x y z from it, Å)": "Si -0.01 -1.76 1.84; Si 1.83 -1.78 -0.02; Si -0.01 -1.75 -1.87; Si -1.85 -1.77 -0.02; Si 1.73 0.96 1.75; Si -1.76 0.95 1.75; Si 1.73 0.95 -1.78; Si -1.75 0.95 -1.78; Si 1.75 2.53 -0.02; Si -1.77 2.53 -0.02"}}, "on the Si site": {"solution energy, eV": {"against pure Si": {"r²SCAN": 0.32, "PBEsol": 0.33, "RPBE": 0.35, "optB86b-vdW": 0.26}, "Ti-rich (where Si vacancies cost nothing)": {"r²SCAN": -0.38, "PBEsol": -0.68, "RPBE": -0.34, "optB86b-vdW": -0.58}, "Si-rich": {"r²SCAN": 0.32, "PBEsol": 0.33, "RPBE": 0.35, "optB86b-vdW": 0.26}}, "agreement": "r²SCAN, PBEsol, RPBE and optB86b-vdW put its value against pure Si from 0.26 to 0.35 eV, a spread of 28% of r²SCAN's value.", "in r²SCAN": {"guest's nearest atoms' distances, Å": {"Si": [2.44, 2.44, 3.12, 3.12, 3.14, 3.14], "Ti": [2.59, 2.59, 2.59, 2.59, 2.84, 2.84]}, "guest's Bader charge, e": -0.85, "guest's Bader volume, Å³": 17.8, "guest's moment, μB": 0.0, "relaxation volume, Å³": 2.6, "those distances in the perfect crystal, Å": {"Si": [2.38, 2.38], "Ti": [2.58, 2.58, 2.58, 2.58, 2.81, 2.81]}, "guest's distance from the site, Å": 0.03, "largest move of a host atom, Å": 0.05, "strain energy of the fixed cell, eV": 0.0, "atoms around the guest (x y z from it, Å)": "Si 0.00 1.65 -1.80; Si 0.00 1.65 1.80; Ti 1.78 -0.59 1.80; Ti -1.78 -0.59 -1.80; Ti 1.78 -0.59 -1.80; Ti -1.78 -0.59 1.80; Ti -1.77 2.22 0.00; Ti 1.77 2.22 0.00; Si 1.77 -2.57 0.00; Si -1.77 -2.57 0.00; Si 0.00 -2.58 -1.79; Si 0.00 -2.58 1.79", "each Wyckoff site's energy over the lowest, with the quicker settings, eV": [["4c", 0.0], ["4c", 0.02]]}}, "added, as an interstitial": {"solution energy, eV": {"r²SCAN": 4.79, "PBEsol": 4.65, "RPBE": 4.51, "optB86b-vdW": 4.59}, "agreement": "r²SCAN, PBEsol, RPBE and optB86b-vdW put it from 4.51 to 4.79 eV, a spread of 6% of r²SCAN's value.", "in r²SCAN": {"form": "The guest is on a site of Si, 0.04 Å from its centre. An atom of Si (4.0 Å from the guest) lies off the sites, 2.22 Å from an atom of Si.", "guest's nearest atoms' distances, Å": {"Si": [2.43, 2.5, 3.11], "Ti": [2.6, 2.6, 2.62, 2.62, 2.82, 2.82]}, "guest's moment, μB": 0.0, "relaxation volume, Å³": 22.8, "atoms around the guest (x y z from it, Å)": "Si 0.00 1.60 1.84; Si 0.00 1.83 -1.70; Ti -1.74 -0.69 -1.81; Ti 1.74 -0.69 -1.81; Ti 1.77 -0.64 1.82; Ti -1.77 -0.64 1.82; Ti -1.78 2.19 0.04; Ti 1.78 2.19 0.04; Si 0.00 -2.74 -1.48; Si 1.81 -2.63 0.08; Si -1.81 -2.63 0.08; Si 0.00 -2.63 1.84", "strain energy of the fixed cell, eV": 0.13}}}, "compared": {"Ti-rich (where Si vacancies cost nothing)": {"lowest of these sites": {"r²SCAN": "Si site", "PBEsol": "Si site", "RPBE": "Si site", "optB86b-vdW": "Si site"}, "each route's highest saddle over the guest on its lowest site, or in a pair with a vacancy where that lies lower, eV": {"as an interstitial": {"r²SCAN": 6.79, "PBEsol": 6.79, "RPBE": 6.37, "optB86b-vdW": 6.71}, "by Si vacancies": {"r²SCAN": 1.12, "PBEsol": 0.88, "RPBE": 0.93, "optB86b-vdW": 0.86}}, "such a pair's depth under the lowest site, with its vacancy paid for and with no clusters, eV": {"on Si sites": {"r²SCAN": 0.25, "PBEsol": 0.1, "RPBE": 0.23, "optB86b-vdW": 0.19}}, "lowest of these routes": {"r²SCAN": "by Si vacancies", "PBEsol": "by Si vacancies", "RPBE": "by Si vacancies", "optB86b-vdW": "by Si vacancies"}}, "Si-rich": {"lowest of these sites": {"r²SCAN": "Si site", "PBEsol": "Si site", "RPBE": "Si site", "optB86b-vdW": "Si site"}, "each route's highest saddle over the guest on its lowest site, eV": {"as an interstitial": {"r²SCAN": 5.83, "PBEsol": 5.69, "RPBE": 5.45, "optB86b-vdW": 5.67}, "by Si vacancies": {"r²SCAN": 1.57, "PBEsol": 1.79, "RPBE": 1.39, "optB86b-vdW": 1.52}}, "lowest of these routes": {"r²SCAN": "by Si vacancies", "PBEsol": "by Si vacancies", "RPBE": "by Si vacancies", "optB86b-vdW": "by Si vacancies"}}}, "run_times": ["r²SCAN relaxation of the perfect supercell, in our DFT code (120 atoms): 64 s on 16 vCPUs (AMD EPYC).", "r²SCAN single points at the full cutoff, on the fine mesh with a search for lower electronic states, and on the coarse mesh, in our DFT code, 10 runs (120 to 121 atoms): 25 to 38 s each on one H100.", "single points in PBEsol, RPBE, optB86b-vdW, in our DFT code, 4 runs (120 to 121 atoms): 9 to 39 s each on one H100.", "relaxations of a reference crystal or molecule in each functional, in our DFT code, 8 runs (2 to 8 atoms): 5 to 69 s each on 8 vCPUs (AMD EPYC).", "a search for single sites' forms with the learned potential PET-OMat-S 1.0, which only proposes structures, 2 runs (120 atoms): 89 to 127 s each on 4 vCPUs (AMD EPYC).", "r²SCAN relaxations of one site, in our DFT code, 2 runs (120 atoms): 62 to 97 s each on 8 vCPUs (AMD EPYC).", "a search for forms and paths with the learned potential PET-OMat-S 1.0, which only proposes structures (121 atoms): 904 s on 8 vCPUs (AMD EPYC).", "a stretch of the search for the lowest path, which is many r²SCAN relaxations and elastic bands, in our DFT code (121 atoms): 187 s on one H100."]}